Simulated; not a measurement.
{"formula": "LaNi5", "space_group": "P6/mmm", "property": "plasma frequency and Fermi velocity", "method": {"name": "r²SCAN", "program": "The DFT code and BoltzTraP2 26.3.1", "known_error": "In our tests on 28 metals, its plasma frequencies missed the measured ones by 13% in the median and were mostly too high, most of all in the magnets Fe and FeSn, at 1.7 and 2.6 times the measured."}, "notes": ["BoltzTraP2 interpolated the bands from 189 irreducible k-points. The sums over the Fermi surface are at 300 K, without spin–orbit coupling. The plasma frequency is Drude's, unscreened. All electrons are taken to have one mean free path λ, which isn't calculated. Correlations that make electrons heavier are left out.", "These are the figures of the magnetic order that is given, and can change much with that order.", "The remaining notes are on the crystal's structure and ground state.", "r²SCAN can give a metal moments that are too large, or that the real one lacks, and can choose the wrong order."], "structure": {"cell": {"a": 4.96, "c": 3.938}, "sites": [["La", "1a", 0, 0, 0], ["Ni", "2c", "1/3", "2/3", 0], ["Ni", "3g", 0.5, 0, 0.5]], "relaxed_in": "r²SCAN", "starting_structure": "a measured one from the Crystallography Open Database"}, "values": {"plasma_frequency_eV": 3.95, "rms_fermi_velocity_1e5_m_per_s": 3.45, "resistivity_times_mean_free_path_1e-16_ohm_m2": 12.4, "lowest_plasma_frequency_eV": 3.68, "highest_plasma_frequency_eV": 4.43, "resistivity_times_mean_free_path_along_best_axis_1e-16_ohm_m2": 9.68, "resistivity_times_mean_free_path_along_worst_axis_1e-16_ohm_m2": 14.4, "spin_polarisation_of_current_percent": 7}, "ground_state": {"method": "r²SCAN", "program": "dft", "energy_above_hull_meV_per_atom": 0, "magnetic_order": "ferromagnetic"}, "notes_on_the_results": {"notes": ["The plasma frequency is 3.68 eV in the ab plane and 4.43 along c, with a root mean square of 3.95.", "The resistivity times λ is 14.4 × 10⁻¹⁶ Ω m² in the ab plane and 9.68 along c, with a harmonic mean of 12.4.", "The mean plasma frequency is 2.89 eV for the majority spin and 2.69 eV for the minority spin, which add in squares. In these sums the two spins have 0.15 and 0.55 states per eV and atom, with root-mean-square velocities of 5.39 and 2.66 × 10⁵ m/s. With one relaxation time, the current's spin polarisation is 7%, in favour of the majority spin."]}, "run_times": {"this_property": ["r²SCAN single point with band energies (6 atoms, 1,300 k-points, bands at 98 k-points, spin-polarised): 46 s on 4 vCPUs (Intel Xeon).", "r²SCAN single point with band energies, 2 runs (6 atoms, 1,300 k-points, spin-polarised): 23 s (bands at 189 k-points) and 28 s (bands at 320 k-points) on 16 vCPUs.", "BoltzTraP2, band interpolation and Boltzmann transport, 2 runs (6 atoms): 8 s (13 bands, 98 irreducible k-points) and 9 s (14 bands, 189 irreducible k-points) on 4 vCPUs (Intel Xeon).", "Together these used 18 vCPU-minutes."]}}